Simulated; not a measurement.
{"formula": "SrPd6Ga4", "space_group": "P-6m2", "property": "orbital make-up of the electronic states", "method": {"name": "r²SCAN, with Löwdin's projections of the states", "program": "our DFT code", "known_error": "In our tests on 61 crystals, our DFT code and VASP agreed within 0.05 eV on a centre and 1 point on a share nine times in ten, but another choice of orbitals often changes a share by 10 to 60% of itself, and typically moves a centre by 0.1 eV, or by 0.3 for an early metal's d and 0.7 for a metal's p."}, "notes": ["Our DFT code projects the states on free atoms' orbitals, made orthogonal by Löwdin's method, and our own script averages over energy, so counts and shares are approximate.", "A shell's centre is the mean energy of the middle 80% of its filled states, over all its element's atoms, and its marks are the means around their 10% and 90% points. Its count includes its share of the bonds, so a formally empty shell has one too.", "Energies are from the Fermi level, and states are counted down to −12 eV, or −17 for Ga 4s and Ga 4p. A shell may have gaps between its marks, so its centre is a mean and needn't be a level. Weight in a distant band can pull a mark far out, and the centre too.", "Densities of states are of both spins, and are converged to about 5%, except beside narrow peaks and in dips. Those at the Fermi level are averaged over about 0.1 eV, so beside a steep edge they take in its tail.", "The rest of the states lies in shells that aren't named, such as most elements' outer s, or in no orbital, as between the atoms. Most metals' empty p shells aren't projected on, so their neighbours' counts and shares take in part of that weight.", "The empty d shell of Sr is projected on for the shares, and not for the counts.", "The d shell of Sr is wide enough to take in part of the neighbours' states, so its weight at the Fermi level can be too high."], "values": {"filled_shells": {"Pd 4d": {"electrons_per_atom": 9.3, "centre_eV": -3.32, "lower_mark_eV": -5.0, "upper_mark_eV": -1.9}, "Ga 4s": {"electrons_per_atom": 1.2, "centre_eV": -6.72, "lower_mark_eV": -9.1, "upper_mark_eV": -1.4}, "Ga 4p": {"electrons_per_atom": 2.1, "centre_eV": -3.48, "lower_mark_eV": -6.5, "upper_mark_eV": -0.7}}, "states_at_the_fermi_level_per_eV_per_atom": 0.38, "mean_states_per_eV_per_atom_in_ranges_from_the_fermi_level": {"−1.5 to 0 eV": 0.3, "−0.3 to 0 eV": 0.28, "0 to 0.3 eV": 0.38, "0 to 1.5 eV": 0.36}, "shares_at_the_fermi_level_percent": {"Ga 4p": 40, "Pd 4d": 34, "Sr 4d": 11, "Ga 4s": 6, "the rest": 9}, "states_at_the_fermi_level_per_eV_per_atom_of_its_element": {"Sr 4d": 0.46, "Pd 4d": 0.24, "Ga 4s": 0.063, "Ga 4p": 0.41}}, "structure": {"cell": {"a": 7.307, "c": 3.971}, "sites": [["Sr", "1a", 0, 0, 0], ["Pd", "3j", 0.5328, 0.4672, 0], ["Pd", "3k", 0.2016, 0.7984, 0.5], ["Ga", "1c", "1/3", "2/3", 0], ["Ga", "3k", 0.7973, 0.2027, 0.5]], "relaxed_in": "r²SCAN", "starting_structure": "a calculated one from the Alexandria database"}, "ground_state": {"method": "r²SCAN", "program": "our DFT code", "energy_above_hull_meV_per_atom": 0, "magnetic_order": "none"}, "notes_on_the_results": {"notes": ["Within 1.5 eV of the Fermi level the density of states, per eV and atom and averaged over about 0.1 eV, is highest (0.55) at the lower end of that range. Within 1.5 eV of the Fermi level it is lowest (0.20) at −0.90 eV."]}, "run_times": {"this_property": ["Our DFT code, r²SCAN single point with density of states, 2 runs (11 atoms, 324 k-points, 2,057-point k-mesh for the density of states): 32 to 36 s each on 16 vCPUs (AMD EPYC).", "Of these, the runs added for the analysis of the shells (methods run: r²SCAN) used 8.5 vCPU-minutes.", "Of these, the runs added for the analysis of the Fermi level (methods run: r²SCAN) used 9.6 vCPU-minutes.", "A calculation may also rest on runs that weren't added for it."]}}